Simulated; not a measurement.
{"formula": "Na2In2SiS6", "space_group": "Cc", "property": "the gap and the moments in a hybrid functional", "method": {"name": "a hybrid functional, starting from the crystal as relaxed in r²SCAN", "program": "dft", "settings": {"hybrid": "r2SCANh"}, "run_in": "r²SCANh", "as_run": ["The DFT code calculated the crystal as relaxed in r²SCAN, with no atom moved, in r²SCANh, which has 10% exact exchange at every range, with the rest of exchange and correlation from r²SCAN."], "in_general": "Bands and any moments are made self-consistent in the hybrid from the ground state's magnetic order, with atoms held and without spin–orbit coupling. The less a crystal screens, the more exact exchange it needs. In our tests against 125 nonmagnetic solids' measured gaps, HSE06 was mostly nearer where PBE0 gave under 5 eV, which averaged 0.5 too wide. PBE0 was nearer above. Beyond 6.5 eV both fell short. The DFT code gives the levels and the moments, and our own scripts find the band edges among them."}, "notes": ["The DFT code calculated the crystal as relaxed in r²SCAN, with no atom moved, in r²SCANh, which has 10% exact exchange at every range, with the rest of exchange and correlation from r²SCAN."], "structure": {"cell": {"a": 12.023, "b": 7.901, "c": 12.318, "beta": 108.26}, "sites": [["Na", "4a", 0, 0.0718, 0], ["Na", "4a", 0.2199, 0.2915, 0.6811], ["In", "4a", 0.0433, 0.4116, 0.3175], ["In", "4a", 0.3606, 0.0524, 0.0157], ["Si", "4a", 0.2978, 0.2176, 0.2592], ["S", "4a", 0.0235, 0.279, 0.4901], ["S", "4a", 0.2235, 0.0071, 0.3188], ["S", "4a", 0.2243, 0.2354, 0.079], ["S", "4a", 0.256, 0.4432, 0.3359], ["S", "4a", 0.421, 0.2045, 0.6333], ["S", "4a", 0.4841, 0.2181, 0.3083]], "relaxed_in": "r²SCAN", "starting_structure": "a measured one from the Crystallography Open Database"}, "values": {"band_gap_by_r²SCANh_in_eV": 3.48}, "notes_on_the_results": {"notes": ["Band gap (r²SCANh): 3.48 eV, direct, at Γ. r²SCAN's own gap is 2.85 eV, and direct."]}, "run_times": {"this_calculation": ["r²SCANh single point with band energies (22 atoms, 24 k-points, bands at 2 k-points): 31 s on 32 vCPUs (AMD EPYC)."]}}